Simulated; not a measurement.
{"formula": "C20H26N4", "space_group": "P-1", "property": "band gap", "method": {"name": "HSE06, without phonons or spin–orbit coupling, but for the values that name the coupling", "program": "dft", "known_error": "In our tests on crystals of molecules or rare-gas atoms, HSE06's gap was 2 to 4.6 eV narrower than our G₀W₀'s and 3.8 narrower than one measured band gap, though 0.3 above one edge of absorption."}, "notes": ["Coordinates of k are in the reciprocal axes of the conventional cell."], "values": {"band_gap_eV": 4.91, "gap_type": "indirect", "valence_top_at": "zone-boundary point k = (0.5, 0, −0.5)", "conduction_bottom_at": "Γ", "least_direct_gap_eV": 5.03, "least_direct_gap_at": "Γ", "band_gap_with_spin_orbit_eV": 4.91}, "structure": {"cell": {"a": 6.785, "b": 7.72, "c": 9.708, "alpha": 67.97, "beta": 90.55, "gamma": 64.77}, "sites": [["C", "2i", 0.0136, 0.3966, 0.3772], ["C", "2i", 0.1092, 0.5123, 0.2821], ["C", "2i", 0.176, 0.0268, 0.1297], ["C", "2i", 0.2488, 0.3811, 0.2208], ["C", "2i", 0.3114, 0.4907, 0.9548], ["C", "2i", 0.3357, 0.0021, 0.2562], ["C", "2i", 0.3676, 0.8164, 0.4033], ["C", "2i", 0.3802, 0.4359, 0.1078], ["C", "2i", 0.4304, 0.5532, 0.8484], ["C", "2i", 0.4377, 0.0368, 0.7855], ["H", "2i", 0.0155, 0.0518, 0.1619], ["H", "2i", 0.0817, 0.67, 0.258], ["H", "2i", 0.1063, 0.5581, 0.5544], ["H", "2i", 0.163, 0.4859, 0.9182], ["H", "2i", 0.1484, 0.1606, 0.0239], ["H", "2i", 0.2104, 0.8392, 0.4395], ["H", "2i", 0.2459, 0.8845, 0.1091], ["H", "2i", 0.329, 0.0393, 0.7001], ["H", "2i", 0.3614, 0.1912, 0.7888], ["H", "2i", 0.3725, 0.5993, 0.7297], ["H", "2i", 0.439, 0.6734, 0.3838], ["H", "2i", 0.4493, 0.9207, 0.8963], ["H", "2i", 0.4828, 0.797, 0.4939], ["N", "2i", 0.0884, 0.2073, 0.3773], ["N", "2i", 0.2333, 0.1974, 0.2829]], "relaxed_in": "r²SCAN+rVV10", "starting_structure": "a measured one from the Crystallography Open Database"}, "ground_state": {"method": "r²SCAN+rVV10", "program": "dft", "energy_above_hull_meV_per_atom": 154, "band_gap_eV": 4.09, "magnetic_order": "none"}, "notes_on_the_results": {"notes": ["Spin–orbit coupling doesn't change the gap in r²SCAN on this structure, and so is taken not to change HSE06's.", "The remaining notes are on the crystal's structure and ground state.", "Its volume ends 8% smaller than in the measured structure from which it began. The calculation leaves out thermal and zero-point expansion."]}, "run_times": {"this_property": ["HSE06 single point with band energies (50 atoms, 18 k-points, bands at 6 k-points): 22 s on 16 vCPUs (AMD EPYC).", "r²SCAN single point, 2 runs (50 atoms): 6 s (24 k-points) and 12 s (100 k-points) on 16 vCPUs (AMD EPYC).", "r²SCAN single point with band energies, 3 runs (50 atoms, 24 k-points): from 7 s (bands at 29 k-points) to 14 s (bands at 105 k-points) on 16 vCPUs (AMD EPYC), summing to 29 s.", "r²SCAN+SOC single point with band energies (50 atoms, 24 k-points, with a search for the band edges over many further k-points): 18 s on 16 vCPUs (AMD EPYC).", "Together these used 23 vCPU-minutes.", "Of these, the runs added for a study of the band edges with spin–orbit coupling (methods run: r²SCAN, r²SCAN+SOC) used 17 vCPU-minutes.", "A calculation may also rest on runs that weren't added for it."]}}